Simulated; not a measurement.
{"formula": "BaBe2Si2O7", "space_group": "Pmn2_1", "property": "electric field gradients and quadrupole couplings", "method": {"name": "r²SCAN", "program": "dft", "known_error": "In our tests on 74 crystals, 83 quadrupole couplings of various elements lay typically 10% from the measured ones, and within 25% four times in five, though small ones can be far off."}, "notes": ["The gradients are for atoms at rest. Vzz is the tensor's principal value of largest size. A coupling is the size of eQVzz/h, for the isotope's tabulated quadrupole moment Q (Stone, IAEA, INDC(NDS)-0833, 2021). A site's number counts its element's sites in the structure's order.", "The remaining notes are on the crystal's structure and ground state.", "The gap in r²SCAN is typically 20 to 30% too narrow, by our tests."], "caution": "Some of these results are doubtful; see the notes after them.", "values": {"sites": {"Ba": {"Vzz_1e21_V_per_m2": -3.94, "asymmetry": 0.46, "isotope": "137Ba", "quadrupole_coupling_size_MHz": 22.5, "highest_NQR_line_MHz": 11.6}, "Be": {"Vzz_1e21_V_per_m2": -0.23, "asymmetry": 0.48, "isotope": "9Be", "quadrupole_coupling_size_MHz": 0.294, "highest_NQR_line_MHz": 0.152}, "Si": {"Vzz_1e21_V_per_m2": 2.4, "asymmetry": 0.52}, "O1": {"Vzz_1e21_V_per_m2": 7.29, "asymmetry": 0.51, "Vzz_axis": "along a", "isotope": "17O", "quadrupole_coupling_size_MHz": 4.51, "highest_NQR_line_MHz": 1.29}, "O2": {"Vzz_1e21_V_per_m2": 4.62, "asymmetry": 0.34, "Vzz_axis": "at 47° to its shortest bond (to Be)", "isotope": "17O", "quadrupole_coupling_size_MHz": 2.86, "highest_NQR_line_MHz": 0.839}, "O3": {"Vzz_1e21_V_per_m2": 4.72, "asymmetry": 0.35, "Vzz_axis": "at 13° to its shortest bond (to Si)", "isotope": "17O", "quadrupole_coupling_size_MHz": 2.92, "highest_NQR_line_MHz": 0.857}, "O4": {"Vzz_1e21_V_per_m2": -5.11, "asymmetry": 0.87, "Vzz_axis": "at 86° to its shortest bond (to Si)", "isotope": "17O", "quadrupole_coupling_size_MHz": 3.16, "highest_NQR_line_MHz": 0.853}}}, "structure": {"cell": {"a": 11.648, "b": 4.918, "c": 4.675}, "sites": [["Ba", "2a", 0, 0.2027, 0], ["Be", "4b", 0.2491, 0.8308, 0.007], ["Si", "4b", 0.1285, 0.675, 0.5209], ["O", "2a", 0, 0.7751, 0.4093], ["O", "4b", 0.133, 0.7302, 0.8603], ["O", "4b", 0.1394, 0.3553, 0.4522], ["O", "4b", 0.2231, 0.8663, 0.3579]], "relaxed_in": "r²SCAN", "starting_structure": "a measured one from the Crystallography Open Database"}, "ground_state": {"method": "r²SCAN", "program": "dft", "energy_above_hull_meV_per_atom": 0, "magnetic_order": "none"}, "notes_on_the_results": {"notes": ["By Löwdin's projections, O1's p orbital along the axis of Vzz holds 1.59 electrons, and the two across it 1.78 each on average; O3's p orbital along the axis of Vzz holds 1.61 electrons, and the two across it 1.75 each on average; O4's p orbital along the axis of Vzz holds 1.79 electrons, and the two across it 1.65 each on average. These counts move charge from anions to cations, so they compare only between sites with like neighbours, and to about 0.03 electron. In our tests an imbalance of under 0.2 electron followed the gradient poorly.", "Where the asymmetry is near 1, Vzz's sign and axis say little."]}, "run_times": {"this_property": ["r²SCAN single point with electric field gradients (24 atoms, 168 k-points): 10 s on 16 vCPUs (AMD EPYC).", "r²SCAN single point (24 atoms, 168 k-points): 15 s on 16 vCPUs (AMD EPYC).", "Together these used 6.7 vCPU-minutes."]}}